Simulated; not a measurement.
{"formula": "In3AlAs4", "space_group": "P-43m", "property": "infrared spectrum", "method": {"name": "r²SCAN+rVV10, from the harmonic vibrations at Γ and the Born charges, with the response to a field in r²SCAN", "program": "dft", "known_error": "In our tests of r²SCAN on 200 measured infrared and Raman lines of 41 crystals, half of the frequencies were within 1.6% and nine in ten within 7%, soft ones worst, but no intensity was compared with a measurement."}, "notes": ["By symmetry, the optical modes are A1 + E, seen in Raman spectra alone; 4T2, seen in both Raman and infrared spectra; and 2T1, seen in neither.", "The lines are at their harmonic, transverse frequencies. Stability away from Γ wasn't calculated. Intensities are areas, averaged over directions and for a mole of the formula as it's written. A relative one has the largest as 100, and is null where symmetry forbids the line. Only the main shares of the kinetic energy are given. A line with no motion named may still stretch bonds."], "caution": "Some of these results are doubtful; see the notes after them.", "structure": {"cell": {"a": 5.972}, "sites": [["In", "3c", 0, 0.5, 0.5], ["Al", "1a", 0, 0, 0], ["As", "4e", 0.2391, 0.2391, 0.2391]], "relaxed_in": "r²SCAN+rVV10", "starting_structure": "an ordered model of a disordered alloy, made by putting other elements into a structure from the Materials Project or the Crystallography Open Database and relaxing it with the learned potential PET-OMat"}, "values": {"infrared_active_lines": 4, "strongest_line_cm-1": 334, "its_intensity_km_per_mol": 882, "total_intensity_km_per_mol": 1924, "highest_polar_longitudinal_frequency_cm-1": 344, "lines": [{"frequency_cm-1": 52, "symmetry": "T1", "relative_intensity": null, "raman_active": false, "kinetic_energy": "In 68%, As 32%"}, {"frequency_cm-1": 72, "symmetry": "T2", "relative_intensity": 1, "raman_active": true, "kinetic_energy": "In 47%, As 42%"}, {"frequency_cm-1": 193, "symmetry": "T2", "relative_intensity": 24, "raman_active": true, "kinetic_energy": "In 67%, As 29%", "motion": "stretches In–As"}, {"frequency_cm-1": 203, "symmetry": "E", "relative_intensity": null, "raman_active": true, "kinetic_energy": "As 100%", "motion": "stretches In–As"}, {"frequency_cm-1": 206, "symmetry": "A1", "relative_intensity": null, "raman_active": true, "kinetic_energy": "As 100%"}, {"frequency_cm-1": 215, "symmetry": "T2", "relative_intensity": 93, "raman_active": true, "kinetic_energy": "As 66%, In 34%", "motion": "stretches In–As"}, {"frequency_cm-1": 221, "symmetry": "T1", "relative_intensity": null, "raman_active": false, "kinetic_energy": "As 68%, In 32%", "motion": "stretches In–As"}, {"frequency_cm-1": 334, "symmetry": "T2", "relative_intensity": 100, "raman_active": true, "kinetic_energy": "Al 81%, As 18%", "motion": "stretches Al–As"}]}, "ground_state": {"method": "r²SCAN+rVV10", "program": "dft", "energy_above_hull_meV_per_atom": 8, "magnetic_order": "none"}, "notes_on_the_results": {"notes": ["The second strongest line, at 215 cm⁻¹, is 93% as strong as the strongest, so a small error could make them change places.", "The Born charges, as means over directions and each element's atoms, are 2.56 for In, 2.12 for Al and −2.45 for As. A flat surface's strongest phonon polariton, at which the permittivity is −1, lies at 343 cm⁻¹.", "The remaining notes are on the crystal's structure and ground state.", "At its size, the gap in r²SCAN+rVV10 is typically 20 to 40% too narrow, by our tests, and can be under half the real one."]}, "run_times": {"this_property": ["r²SCAN+rVV10 finite-difference Γ-point phonons with their ground state (8 atoms, 256 k-points): 40 s on 16 vCPUs (AMD EPYC).", "r²SCAN DFPT permittivity and Born charges with their ground state (8 atoms, 256 k-points, 256-point k-mesh for the density and further k-points of its own for the field's response): 22 s on 16 vCPUs (AMD EPYC).", "Together these used 17 vCPU-minutes."]}}